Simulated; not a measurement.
{"material": "β-Ga₂O₃/β-Al₀.₇₅Ga₁.₂₅O₃ on β-Ga₂O₃(001)", "family": "junctions of β-Ga₂O₃'s alloys", "design": {"substrate": "beta-Ga2O3", "face": "001", "first": "beta-Ga2O3", "second": "beta-Al0.75Ga1.25O3"}, "junction": "β-Ga₂O₃/β-Al₀.₇₅Ga₁.₂₅O₃ on β-Ga₂O₃(001)", "structure": "β-gallia", "substrate": "β-Ga₂O₃", "face": "(001)", "method": {"program": "dft", "version": "0.2.0 for most permittivities and relaxations of superlattices", "settings": "PAW at 520 eV. Each layer is relaxed in r²SCAN as a strained bulk crystal. Its band edges are those of a dielectric-dependent hybrid, which is PBE0 with its share of exact exchange set once to the inverse of the layer's electronic permittivity in r²SCAN. r²SCAN adds the shifts from a finer k-mesh and from spin–orbit coupling. The potentials at the atoms of an r²SCAN superlattice line up the two layers, whose middles are held while the interfaces relax, and the barriers are the mean of its two interfaces'."}, "check_against_measurements": {"summary": "The barrier for electrons was compared with 10 measured junctions of β-(Al,Ga)₂O₃ on β-Ga₂O₃ (Bhuiyan et al., 2020, 2021 and 2023; Wakabayashi et al., 2018), each a valence offset from photoemission plus measured gaps, with up to 52% Al, which was rounded to eighths. Its mean error was 0.07 eV in a value and 0.12 eV in a change between two junctions, but nine of the ten come from one laboratory and are uncertain by 0.15 to 0.2 eV, and four are on (100), which isn't offered here since its calculated value depends by up to 0.2 eV on where the alloy's cell is cut. The barrier for holes, on which the type of alignment rests, failed its check, and the face's effect, alloys with In or more Al, other substrates and the gaps are unchecked.", "properties": {"barrier for electrons": {"bar": "met", "least_change_taken_as_resolved": "0.2 eV"}}, "failed": {"barrier for holes": "an error in a change of 0.133 eV, against a bar of 0.06 and 0.125 for predicting no change"}}, "warnings": "An alloy is one small ordered cell, the interfaces are undoped, and the atoms don't vibrate. Whether a layer could be grown, or would relax its strain, separate or take another structure, is untested.", "definitions": "The barrier for electrons is the second layer's conduction edge less the first's, and that for holes is the first's valence edge less the second's. Of the four methods, the last is the result, and the only one that the check against measurements speaks of. The substrate only sets the lattice in the plane. Strain is positive under tension, against a lattice that in an alloy is interpolated linearly between calculated ones.", "barriers_from_the_first_layer_into_the_second_eV": {"r²SCAN": {"electrons": 0.577, "holes": -0.134}, "HSE06": {"electrons": 0.542, "holes": -0.119}, "dielectric-dependent hybrid": {"electrons": 0.633, "holes": 0.04}, "that hybrid with spin–orbit coupling": {"electrons": 0.633, "holes": 0.04}}, "calculated_alignment": "between straddling and staggered, as one barrier is under 0.1 eV", "layers": [{"material": "β-Ga₂O₃", "is_an_ordered_model_of_an_alloy": false, "strains_along_the_cell_vectors_in_the_plane_percent": [0.0, 0.0], "principal_strains_in_the_plane_percent": [0.0, 0.0], "strain_along_the_growth_percent": -0.01, "mean_bonds_A": {"Ga–O": 1.998, "Ga–O in tetrahedra": 1.844}, "electronic_permittivity_r2scan": 3.77, "share_of_exact_exchange": 0.265, "orbitals_of_the_edges_r2scan": {"valence": {"O 2p": 0.986, "Ga 4p": 0.005, "Ga 3d": 0.007}, "conduction": {"O 2s": 0.318, "O 2p": 0.009, "Ga 4s": 0.66, "Ga 4p": 0.012}}, "gap_eV": {"r²SCAN": 3.023, "HSE06": 4.17, "dielectric-dependent hybrid": 5.04, "that hybrid with spin–orbit coupling": 5.041}, "structure_before_relaxing_A": {"symbols": ["O", "O", "O", "O", "O", "O", "O", "O", "O", "O", "O", "O", "Ga", "Ga", "Ga", "Ga", "Ga", "Ga", "Ga", "Ga"], "cell": [[12.254, 0.0, 0.0], [0.0, 3.039, 0.0], [-1.386625, 0.0, 5.641077]], "positions": [[1.869381, 0.0, 0.620518], [7.996381, 1.5195, 0.620518], [5.721621, 0.0, 1.449757], [11.848621, 1.5195, 1.449757], [9.528103, 0.0, 2.465151], [3.401103, 1.5195, 2.465151], [1.339272, 0.0, 3.175926], [7.466272, 1.5195, 3.175926], [5.145753, 0.0, 4.19132], [-0.981247, 1.5195, 4.19132], [8.997993, 0.0, 5.020559], [2.870993, 1.5195, 5.020559], [7.65224, 0.0, 1.771298], [1.52524, 1.5195, 1.771298], [3.215135, 0.0, 3.869779], [9.342135, 1.5195, 3.869779], [10.866882, 0.0, 1.156421], [4.739882, 1.5195, 1.156421], [0.000493, 0.0, 4.484656], [6.127493, 1.5195, 4.484656]]}, "structure_after_relaxing_A": {"symbols": ["O", "O", "O", "O", "O", "O", "O", "O", "O", "O", "O", "O", "Ga", "Ga", "Ga", "Ga", "Ga", "Ga", "Ga", "Ga"], "cell": [[12.254, 0.0, 0.0], [0.0, 3.039, 0.0], [-1.386338, 0.0, 5.640738]], "positions": [[1.861229, -0.0, 0.615715], [7.988229, 1.5195, 0.615715], [5.726313, -0.0, 1.445238], [11.853313, 1.5195, 1.445238], [9.524832, -0.0, 2.462098], [3.397832, 1.5195, 2.462098], [1.34283, -0.0, 3.178639], [7.46983, 1.5195, 3.178639], [5.141349, -0.0, 4.1955], [-0.985651, 1.5195, 4.1955], [9.006433, -0.0, 5.025023], [2.879433, 1.5195, 5.025023], [7.636168, -0.0, 1.773907], [1.509168, 1.5195, 1.773907], [3.231494, -0.0, 3.866831], [9.358494, 1.5195, 3.866831], [10.86025, -0.0, 1.157464], [4.73325, 1.5195, 1.157464], [0.007411, -0.0, 4.483274], [6.134411, 1.5195, 4.483274]]}}, {"material": "β-Al₀.₇₅Ga₁.₂₅O₃", "is_an_ordered_model_of_an_alloy": true, "strains_along_the_cell_vectors_in_the_plane_percent": [1.39, 1.6], "principal_strains_in_the_plane_percent": [1.39, 1.6], "strain_along_the_growth_percent": -0.91, "mean_bonds_A": {"Al–O": 1.951, "Ga–O": 2.001, "Ga–O in tetrahedra": 1.852}, "electronic_permittivity_r2scan": 3.47, "share_of_exact_exchange": 0.288, "orbitals_of_the_edges_r2scan": {"valence": {"O 2p": 0.985, "Ga 3d": 0.01}, "conduction": {"O 2s": 0.305, "O 2p": 0.051, "Al 3s": 0.136, "Ga 4s": 0.499, "Ga 4p": 0.007}}, "gap_eV": {"r²SCAN": 3.466, "HSE06": 4.593, "dielectric-dependent hybrid": 5.713, "that hybrid with spin–orbit coupling": 5.714}, "structure_before_relaxing_A": {"symbols": ["O", "O", "O", "O", "O", "O", "O", "O", "O", "O", "O", "O", "Al", "Al", "Al", "Ga", "Ga", "Ga", "Ga", "Ga"], "cell": [[12.254, 0.0, 0.0], [0.0, 3.039, 0.0], [-1.366191, 0.0, 5.520521]], "positions": [[1.871629, 0.0, 0.607257], [7.998629, 1.5195, 0.607257], [5.726873, 0.0, 1.418774], [11.853873, 1.5195, 1.418774], [9.537033, 0.0, 2.412468], [3.410033, 1.5195, 2.412468], [1.350777, 0.0, 3.108053], [7.477777, 1.5195, 3.108053], [5.160936, 0.0, 4.101747], [-0.966064, 1.5195, 4.101747], [9.01618, 0.0, 4.913264], [2.88918, 1.5195, 4.913264], [7.658656, 0.0, 1.733444], [1.531656, 1.5195, 1.733444], [3.229153, 0.0, 3.787077], [9.356153, 1.5195, 3.787077], [10.871071, 0.0, 1.131707], [4.744071, 1.5195, 1.131707], [0.016738, 0.0, 4.388814], [6.143738, 1.5195, 4.388814]]}, "structure_after_relaxing_A": {"symbols": ["O", "O", "O", "O", "O", "O", "O", "O", "O", "O", "O", "O", "Al", "Al", "Al", "Ga", "Ga", "Ga", "Ga", "Ga"], "cell": [[12.254, 0.0, 0.0], [0.0, 3.039, 0.0], [-1.423292, 0.0, 5.519195]], "positions": [[1.825313, -0.0, 0.659228], [7.900598, 1.5195, 0.622212], [5.755457, 0.0, 1.426624], [11.926111, 1.5195, 1.457805], [9.458773, -0.0, 2.363012], [3.350921, 1.5195, 2.402538], [1.378149, 0.0, 3.118482], [7.427922, 1.5195, 3.07997], [5.038963, -0.0, 4.065921], [-1.004961, 1.5195, 4.092087], [8.993868, 0.0, 4.934544], [2.890735, 1.5195, 4.872104], [7.610368, -0.0, 1.720552], [1.530767, 1.5195, 1.757327], [3.196679, 0.0, 3.770167], [9.319588, 1.5195, 3.781582], [10.911313, 0.0, 1.178466], [4.745164, 1.5195, 1.137482], [-0.000288, 0.0, 4.392898], [6.051638, 1.5195, 4.358943]]}}], "superlattice": {"thicknesses_A": {"β-Al₀.₇₅Ga₁.₂₅O₃": 13.8, "β-Ga₂O₃": 14.1}, "atoms_held": [1, 4, 7, 10, 13, 16, 19, 21, 23, 25, 26, 28, 31, 34, 37, 39, 41, 44, 46, 48, 51, 53, 54, 56, 58, 60, 63, 66, 69, 72, 75, 78, 80, 82, 85, 88, 91, 93, 95, 98], "structure_before_relaxing_A": {"symbols": ["O", "O", "O", "O", "O", "O", "O", "O", "O", "O", "O", "O", "O", "O", "O", "O", "O", "O", "O", "O", "O", "O", "O", "O", "O", "O", "O", "O", "O", "O", "Al", "Al", "Al", "Al", "Al", "Al", "Al", "Al", "Ga", "Ga", "Ga", "Ga", "Ga", "Ga", "Ga", "Ga", "Ga", "Ga", "Ga", "Ga", "O", "O", "O", "O", "O", "O", "O", "O", "O", "O", "O", "O", "O", "O", "O", "O", "O", "O", "O", "O", "O", "O", "O", "O", "O", "O", "O", "O", "O", "O", "Ga", "Ga", "Ga", "Ga", "Ga", "Ga", "Ga", "Ga", "Ga", "Ga", "Ga", "Ga", "Ga", "Ga", "Ga", "Ga", "Ga", "Ga", "Ga", "Ga"], "cell": [[12.254, 0.0, 0.0], [0.0, 3.039, 0.0], [5.229925, 0.0, 27.899832]], "positions": [[1.825313, 0.0, 0.659228], [12.656021, 0.0, 6.178423], [11.232729, 0.0, 11.697618], [7.900598, 1.5195, 0.622212], [6.477306, 1.5195, 6.141407], [5.054014, 1.5195, 11.660602], [5.755457, 0.0, 1.426624], [4.332165, 0.0, 6.945819], [2.908873, 0.0, 12.465014], [11.926111, 1.5195, 1.457805], [10.502819, 1.5195, 6.977], [9.079527, 1.5195, 12.496195], [9.458773, 0.0, 2.363012], [8.035481, 0.0, 7.882207], [6.612189, 0.0, 13.401402], [3.350921, 1.5195, 2.402538], [1.927629, 1.5195, 7.921733], [12.758337, 1.5195, 13.440928], [1.378149, 0.0, 3.118482], [12.208857, 0.0, 8.637677], [7.427922, 1.5195, 3.07997], [6.00463, 1.5195, 8.599165], [5.038963, 0.0, 4.065921], [3.615671, 0.0, 9.585116], [11.249039, 1.5195, 4.092087], [9.825747, 1.5195, 9.611282], [8.993868, 0.0, 4.934544], [7.570576, 0.0, 10.453739], [2.890735, 1.5195, 4.872104], [13.721443, 1.5195, 10.391299], [7.610368, 0.0, 1.720552], [6.187076, 0.0, 7.239747], [4.763784, 0.0, 12.758942], [1.530767, 1.5195, 1.757327], [12.361475, 1.5195, 7.276522], [10.938183, 1.5195, 12.795717], [3.196679, 0.0, 3.770167], [1.773387, 0.0, 9.289362], [9.319588, 1.5195, 3.781582], [7.896296, 1.5195, 9.300777], [10.911313, 0.0, 1.178466], [9.488021, 0.0, 6.697661], [8.064729, 0.0, 12.216856], [4.745164, 1.5195, 1.137482], [3.321872, 1.5195, 6.656677], [14.15258, 1.5195, 12.175872], [12.253712, 0.0, 4.392898], [10.83042, 0.0, 9.912093], [6.051638, 1.5195, 4.358943], [4.628346, 1.5195, 9.878138], [9.86383, 0.0, 17.234072], [8.477492, 0.0, 22.87481], [3.73683, 1.5195, 17.234072], [14.604492, 1.5195, 22.87481], [13.728914, 0.0, 18.063595], [12.342576, 0.0, 23.704333], [7.601914, 1.5195, 18.063595], [6.215576, 1.5195, 23.704333], [5.273433, 0.0, 19.080455], [16.141095, 0.0, 24.721193], [11.400433, 1.5195, 19.080455], [10.014095, 1.5195, 24.721193], [10.731769, 0.0, 14.156258], [9.345431, 0.0, 19.796996], [7.959093, 0.0, 25.437734], [4.604769, 1.5195, 14.156258], [15.472431, 1.5195, 19.796996], [14.086093, 1.5195, 25.437734], [14.530288, 0.0, 15.173119], [13.14395, 0.0, 20.813857], [11.757612, 0.0, 26.454595], [8.403288, 1.5195, 15.173119], [7.01695, 1.5195, 20.813857], [5.630612, 1.5195, 26.454595], [6.141372, 0.0, 16.002642], [4.755034, 0.0, 21.64338], [15.622696, 0.0, 27.284118], [12.268372, 1.5195, 16.002642], [10.882034, 1.5195, 21.64338], [9.495696, 1.5195, 27.284118], [15.638769, 0.0, 18.392264], [14.252431, 0.0, 24.033002], [9.511769, 1.5195, 18.392264], [8.125431, 1.5195, 24.033002], [12.620433, 0.0, 14.84445], [11.234095, 0.0, 20.485188], [9.847757, 0.0, 26.125926], [6.493433, 1.5195, 14.84445], [5.107095, 1.5195, 20.485188], [15.974757, 1.5195, 26.125926], [6.608851, 0.0, 17.775821], [5.222513, 0.0, 23.416559], [12.735851, 1.5195, 17.775821], [11.349513, 1.5195, 23.416559], [9.39635, 0.0, 15.460893], [8.010012, 0.0, 21.101631], [6.623674, 0.0, 26.742369], [3.26935, 1.5195, 15.460893], [14.137012, 1.5195, 21.101631], [12.750674, 1.5195, 26.742369]]}, "structure_after_relaxing_A": {"symbols": ["O", "O", "O", "O", "O", "O", "O", "O", "O", "O", "O", "O", "O", "O", "O", "O", "O", "O", "O", "O", "O", "O", "O", "O", "O", "O", "O", "O", "O", "O", "Al", "Al", "Al", "Al", "Al", "Al", "Al", "Al", "Ga", "Ga", "Ga", "Ga", "Ga", "Ga", "Ga", "Ga", "Ga", "Ga", "Ga", "Ga", "O", "O", "O", "O", "O", "O", "O", "O", "O", "O", "O", "O", "O", "O", "O", "O", "O", "O", "O", "O", "O", "O", "O", "O", "O", "O", "O", "O", "O", "O", "Ga", "Ga", "Ga", "Ga", "Ga", "Ga", "Ga", "Ga", "Ga", "Ga", "Ga", "Ga", "Ga", "Ga", "Ga", "Ga", "Ga", "Ga", "Ga", "Ga"], "cell": [[12.254, 0.0, 0.0], [0.0, 3.039, 0.0], [5.229925, 0.0, 27.899832]], "positions": [[1.808278, 0.0, 0.646873], [12.656021, 0.0, 6.178423], [11.221725, -0.0, 11.698604], [7.918755, 1.5195, 0.632419], [6.477306, 1.5195, 6.141407], [5.055856, 1.5195, 11.667874], [5.764652, 0.0, 1.421138], [4.332165, 0.0, 6.945819], [2.915384, -0.0, 12.48726], [11.914873, 1.5195, 1.446827], [10.502819, 1.5195, 6.977], [9.06409, 1.5195, 12.500079], [9.463236, 0.0, 2.363733], [8.035481, 0.0, 7.882207], [6.618696, -0.0, 13.420136], [3.346333, 1.5195, 2.401946], [1.927629, 1.5195, 7.921733], [12.757316, 1.5195, 13.424687], [1.3744, 0.0, 3.113353], [12.208857, 0.0, 8.637677], [7.429169, 1.5195, 3.082462], [6.00463, 1.5195, 8.599165], [5.037852, 0.0, 4.060958], [3.615671, 0.0, 9.585116], [11.25051, 1.5195, 4.094362], [9.825747, 1.5195, 9.611282], [8.993868, 0.0, 4.934544], [7.565731, -0.0, 10.453955], [2.890735, 1.5195, 4.872104], [13.727879, 1.5195, 10.394946], [7.619799, -0.0, 1.725767], [6.187076, 0.0, 7.239747], [4.773798, -0.0, 12.772563], [1.52147, 1.5195, 1.744525], [12.361475, 1.5195, 7.276522], [10.920841, 1.5195, 12.796774], [3.191194, -0.0, 3.767675], [1.773387, 0.0, 9.289362], [9.324752, 1.5195, 3.780451], [7.896296, 1.5195, 9.300777], [10.901714, 0.0, 1.155424], [9.488021, 0.0, 6.697661], [8.055819, -0.0, 12.219068], [4.750258, 1.5195, 1.153385], [3.321872, 1.5195, 6.656677], [14.165643, 1.5195, 12.178201], [12.253712, 0.0, 4.392898], [10.829444, -0.0, 9.912275], [6.051638, 1.5195, 4.358943], [4.630344, 1.5195, 9.881936], [9.862475, 0.0, 17.230721], [8.477492, 0.0, 22.87481], [3.737928, 1.5195, 17.230189], [14.604492, 1.5195, 22.87481], [13.728914, 0.0, 18.063595], [12.344515, 0.0, 23.699107], [7.601914, 1.5195, 18.063595], [6.215925, 1.5195, 23.69999], [5.273433, 0.0, 19.080455], [16.142157, 0.0, 24.720941], [11.400433, 1.5195, 19.080455], [10.012132, 1.5195, 24.717876], [10.735075, 0.0, 14.144184], [9.345431, 0.0, 19.796996], [7.959411, -0.0, 25.442752], [4.602771, 1.5195, 14.130122], [15.472431, 1.5195, 19.796996], [14.09041, 1.5195, 25.445221], [14.52877, -0.0, 15.17849], [13.14395, 0.0, 20.813857], [11.757593, 0.0, 26.436106], [8.393971, 1.5195, 15.174759], [7.01695, 1.5195, 20.813857], [5.639504, 1.5195, 26.449969], [6.13286, -0.0, 16.001629], [4.755034, 0.0, 21.64338], [15.641309, 0.0, 27.28931], [12.267106, 1.5195, 16.002553], [10.882034, 1.5195, 21.64338], [9.49466, 1.5195, 27.284022], [15.638769, 0.0, 18.392264], [14.252595, -0.0, 24.036154], [9.511769, 1.5195, 18.392264], [8.12371, 1.5195, 24.035337], [12.620068, -0.0, 14.847918], [11.234095, 0.0, 20.485188], [9.849179, 0.0, 26.122412], [6.478533, 1.5195, 14.844911], [5.107095, 1.5195, 20.485188], [15.983734, 1.5195, 26.125128], [6.608161, -0.0, 17.776458], [5.222513, 0.0, 23.416559], [12.736685, 1.5195, 17.77731], [11.349513, 1.5195, 23.416559], [9.400556, 0.0, 15.456698], [8.010012, 0.0, 21.101631], [6.630041, -0.0, 26.757916], [3.278183, 1.5195, 15.453513], [14.137012, 1.5195, 21.101631], [12.746871, 1.5195, 26.746172]]}}, "run_times": ["r²SCAN relaxation of a strained layer in the DFT code (20 atoms): 25 s on 16 vCPUs (AMD EPYC).", "r²SCAN bands and permittivity of a strained layer in the DFT code (20 atoms): 334 s on 16 vCPUs (AMD EPYC).", "r²SCAN, HSE06, dielectric-dependent hybrid and spin–orbit levels of a strained layer in the DFT code (20 atoms): 135 s on 16 vCPUs (Intel Xeon).", "r²SCAN relaxation of a strained layer in the DFT code (20 atoms): 44 s on 16 vCPUs (AMD EPYC).", "r²SCAN bands and permittivity of a strained layer in the DFT code (20 atoms): 68 s on 16 vCPUs (AMD EPYC).", "r²SCAN, HSE06, dielectric-dependent hybrid and spin–orbit levels of a strained layer in the DFT code (20 atoms): 65 s on 16 vCPUs (AMD EPYC).", "r²SCAN relaxation of the superlattice (100 atoms): 67 s on 16 vCPUs (AMD EPYC)."]}